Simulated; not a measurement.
{"formula": "Ca2MnSe3", "space_group": "Cmcm", "property": "effective masses", "method": {"name": "r²SCAN+rVV10 without spin–orbit coupling or phonons, as the bare bands' conductivity masses, averaged over each edge's carriers at 300 K", "program": "The DFT code and BoltzTraP2 26.3.1", "known_error": "We have no test on magnets or on bands as narrow as its holes', whose masses depend strongly on the functional, and whose real carriers often hop as small polarons."}, "notes": ["A carrier's mass is the harmonic mean over directions.", "The distance to the next band is the least at one k-point, among the states within 0.1 eV of the edge.", "The masses are averaged over magnetic domains.", "The moments are held in their order, which a real crystal may have lost at 300 K. Another order, even of nearly the same energy, can halve or double a heavy mass.", "The remaining notes are on the crystal's structure and ground state.", "Without a U, the gap in r²SCAN+rVV10 of a compound with moments on an open d shell can be several times too narrow.", "r²SCAN+rVV10 can choose the wrong magnetic order, or give one to a crystal that really has none."], "caution": "The crystal's structure or ground state is in some doubt; see the notes after the results.", "structure": {"cell": {"a": 4.049, "b": 13.25, "c": 11.172}, "sites": [["Ca", "4a", 0, 0, 0], ["Ca", "4c", 0, 0.238, 0.25], ["Mn", "4c", 0, 0.5219, 0.25], ["Se", "4c", 0, 0.9088, 0.25], ["Se", "8f", 0, 0.3571, 0.5812]], "relaxed_in": "r²SCAN+rVV10", "starting_structure": "a calculated one from the Open Quantum Materials Database"}, "values": {"electron_mass_mₑ": 0.65, "electron_masses_by_direction_mₑ": {"along a": 0.44, "along b": 0.84, "along c": 0.87}, "electron_density_of_states_mass_mₑ": 0.65, "effective_density_of_conduction_states_at_300_K_per_cm3": 1.3e+19, "distance_to_the_next_conduction_band_of_its_spin_eV": 0.29, "hole_mass_mₑ": 3.5, "hole_masses_by_direction_mₑ": {"along c": 1.7, "along b": 4.7, "along a": 17}, "hole_density_of_states_mass_mₑ": 5.5, "effective_density_of_valence_states_at_300_K_per_cm3": 3.3e+20, "distance_to_the_next_valence_band_of_its_spin_eV": 0.0}, "ground_state": {"method": "r²SCAN+rVV10", "program": "dft", "energy_above_hull_meV_per_atom": 108, "magnetic_order": "antiferromagnetic"}, "notes_on_the_results": {"notes": ["The magnetic cell is twice as large as the crystal's primitive cell. That folds the bands, so the next band can be the same one, brought from another wavevector.", "The remaining notes are on the crystal's structure and ground state.", "Another structure of this formula, one built by analogy with a form of Ba₂MnSe₃, in space group Pnma, lies 11 meV per atom below the crystal."]}, "run_times": {"this_property": ["r²SCAN+rVV10 single point with band energies, 7 runs (24 atoms, 72 k-points, spin-polarised): from 52 s (bands at 1 k-point) to 7.8 min (bands at 320 k-points) on 16 vCPUs, summing to 20 min.", "BoltzTraP2, band interpolation and Boltzmann transport (24 atoms, 14 bands, 558 irreducible k-points): 19 s on 4 vCPUs (AMD EPYC).", "Together these used 5.3 vCPU-hours."]}}